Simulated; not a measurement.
{"material": "amorphous Si₆₆N₃₄ at 2.551 g/cm³", "nominal_atomic_percent": {"N": 34.0, "Si": 66.0}, "how_its_cells_were_made": "Learned potentials (NEPs) cooled 6 melts of about 100 atoms (starting temperature 3000 to 3900 K) at 5.3 to 97 K/ps, at the stated density. Of several coolings of each, the amorphous one of lowest energy was annealed by the learned potential PET-MAD. The amorphous ones were 6 from NEP89. VASP, in r²SCAN+rVV10 without spin, then relaxed each glass's atoms at 0 K. Springs hindered gas molecules from forming while it was hot. The density is an input. So fast a quench leaves far more dangling bonds than a real film has, and the composition may really crystallise or unmix.", "cell": "Number 5 of 6. One cell's values scatter about the glass's.", "atoms_in_the_cell": {"N": 34, "Si": 66}, "structure": {"method": "A learned potential's quench, last relaxed in r²SCAN+rVV10 by our DFT code.", "cubic_cell_side_angstrom": 11.489, "positions_angstrom": {"N": [[7.93, 0.87, 10.94], [0.0, 10.7, 2.26], [7.34, 10.19, 8.91], [6.51, 7.27, 9.05], [6.0, 5.23, 6.87], [3.5, 9.15, 7.33], [4.65, 3.6, 4.94], [1.36, 5.03, 6.41], [11.02, 6.52, 5.02], [5.75, 2.27, 7.09], [2.41, 7.39, 5.51], [4.41, 7.53, 3.42], [8.2, 3.72, 7.23], [3.87, 6.57, 7.97], [9.93, 0.13, 9.17], [10.52, 2.41, 7.59], [1.45, 11.01, 4.84], [10.62, 9.2, 4.39], [1.78, 8.78, 3.25], [10.38, 8.32, 7.05], [8.1, 0.78, 7.23], [1.22, 7.21, 8.01], [4.04, 0.34, 8.54], [7.25, 7.71, 3.99], [4.57, 9.26, 9.82], [10.43, 5.45, 7.58], [3.7, 1.0, 5.6], [8.17, 9.57, 6.09], [5.71, 10.86, 6.67], [3.99, 9.71, 4.8], [5.86, 8.05, 6.45], [10.54, 11.18, 6.43], [8.33, 6.6, 6.24], [3.58, 3.84, 7.53]], "Si": [[10.52, 7.52, 3.66], [8.32, 6.58, 2.96], [5.56, 6.77, 7.62], [0.65, 5.56, 7.89], [9.3, 9.43, 0.06], [3.68, 8.7, 11.26], [1.0, 7.49, 2.26], [9.79, 0.8, 7.57], [9.79, 10.68, 1.93], [8.06, 0.09, 3.13], [9.94, 9.61, 5.97], [7.0, 5.98, 10.2], [7.34, 10.69, 7.2], [5.92, 8.28, 3.08], [4.82, 9.43, 6.28], [6.94, 6.89, 1.01], [0.8, 11.46, 6.45], [10.75, 7.89, 10.48], [11.48, 0.15, 10.05], [3.53, 1.14, 10.06], [2.39, 3.03, 2.61], [1.25, 6.1, 5.1], [4.96, 4.87, 10.48], [8.8, 4.31, 10.31], [8.8, 1.15, 0.94], [1.35, 2.1, 9.92], [4.57, 6.55, 0.57], [1.36, 4.46, 9.73], [3.19, 11.23, 4.53], [1.01, 2.17, 1.01], [3.08, 10.95, 0.41], [5.02, 3.8, 6.62], [7.32, 2.36, 10.2], [0.58, 9.96, 3.74], [3.51, 10.14, 8.74], [5.12, 2.64, 11.06], [7.04, 9.12, 0.43], [4.1, 5.95, 2.73], [0.02, 8.43, 8.35], [0.82, 11.37, 0.85], [7.42, 8.01, 5.69], [10.35, 2.79, 1.55], [6.15, 10.45, 2.24], [7.32, 2.27, 7.77], [0.21, 5.81, 11.25], [4.61, 2.53, 1.88], [5.4, 4.1, 3.45], [4.15, 0.25, 2.35], [8.53, 10.99, 9.99], [9.71, 3.92, 8.07], [0.79, 2.05, 7.57], [10.03, 6.7, 6.47], [7.59, 4.99, 6.21], [3.47, 5.06, 8.78], [2.14, 3.55, 6.57], [7.68, 4.43, 3.88], [2.72, 7.6, 7.21], [1.23, 10.38, 8.55], [3.11, 8.33, 4.24], [6.31, 8.95, 9.69], [8.65, 2.37, 3.1], [1.37, 7.84, 0.02], [4.77, 0.82, 7.0], [3.22, 2.57, 4.84], [9.81, 4.98, 0.9], [1.9, 5.37, 3.01]]}}, "density": {"method": "It's an input.", "g_per_cm3": 2.55}, "pressure": {"method": "The static pressure at that density, in r²SCAN+rVV10 by our DFT code.", "known_error": "It was within 1.5 GPa of VASP's in 19 films. It depends on the quench, and isn't a prediction of a deposited film's stress.", "gpa": -1.8}, "thermal_conductivity": {"method": "Calculated by the harmonic theory of Allen and Feldman, in r²SCAN+rVV10 without spin, by our plane-wave PAW DFT code. That relaxed the cell's atoms again at its volume, to 0.003 eV/Å, and found its force constants by perturbation theory, at 500 eV and the k-point (¼, ¼, ¼). They were interpolated to 4×4×4 wavevectors. The long-ranged forces of the Born charges are left out in this cell, where the filled and empty levels at that k-point, which may be a defect's, lie within 0.5 eV, and the levels there are smeared by 0.05 eV. A mode's diffusivity sums its couplings to the others by the heat flux, and we gave that sum's delta function a Gaussian's standard deviation of 1.4 meV, which is four spacings of the lower half of the modes. The modes have Bose–Einstein statistics, and the structure is frozen at every temperature. Anharmonicity, the long free paths of sound waves, any electrons' heat and a film's interfaces are left out.", "known_error": "It failed its check, and can read far too low. For 17 films of silicon nitride, silicon and carbon at room temperature, it gave a median 0.7 of the measured value, and 0.4 to 1.0 for eight in ten. It told them apart no better than one constant does. Hydrogenated silicon came out at a third of the measured value, and a bulk diamond-like carbon at under a tenth. Three carbon films read 0.8 to 1.5 at room temperature, and 0.4 to 0.9 at 100 K.", "cautions": ["Some of these results are doubtful; see the notes after them."], "at_300_k_w_per_m_k": 0.917, "along_x_y_and_z_at_300_k_w_per_m_k": [1.01, 1.03, 0.712], "by_temperature_w_per_m_k": {"100 K": 0.429, "150 K": 0.632, "200 K": 0.767, "250 K": 0.856, "300 K": 0.917, "400 K": 0.99, "500 K": 1.03, "600 K": 1.05}, "notes_on_the_results": {"cautions": ["In this cell, halving or doubling the Gaussian changes the value at 100 K by 15%."]}}, "run_times": ["r²SCAN+rVV10 relaxation, perturbation theory and Allen–Feldman sums in our DFT code (100 atoms): 557 s on 16 vCPUs (AMD EPYC)."]}